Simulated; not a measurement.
{"step": "N2H4* → 2 NH2*", "covered_by": "C6H6*, 3 in the cell, or 1.7 a nm²", "abbreviations": {"C6H6": "benzene, C6H6"}, "face": "Mo(110)", "about": "Part of a network of reactions for the thermal atomic layer deposition of Mo on itself. The slab was cut from the crystal at rev-vdW-DF2's lattice (a = 3.149 Å), and is 6.7 Å thick, with its lowest 50% of atoms held. In rev-vdW-DF2's tests of this slab with Cl, CO and an adatom, a finer k-mesh than the energies' moved an energy of adsorption by up to 0.03 eV (1.5%), a wider cell (where the site was the same) by 0.02 eV (0.8%), and more held layers by 0.02 eV (0.9%), where the percentages are of those energies' mean size. ", "method": "Plane-wave PAW DFT in our DFT code. rev-vdW-DF2 made the structures and vibrations, from starts that learned potentials proposed, and r²SCAN+rVV10, optB88-vdW and RPBE are single points on those structures. optB88-vdW is close kin to rev-vdW-DF2, so their agreement shows little. RPBE has no dispersion, so it binds large fragments too weakly, to the slab and to each other. A star marks what is adsorbed. Energies are electronic, with no zero-point energy unless they say so. PET-MAD ran with D3 dispersion. The slab is Mo100, with its lowest 50 atoms held, in a cell of 1.75 nm² by 22.5 Å, with a dipole correction. Its k-mesh is 2×2 shifted for structures and 3×3 for energies, which are extrapolated from a Gaussian smearing of 0.2 eV. Each energy had a search for lower electronic states. rev-vdW-DF2's also tested for a magnet, and the other methods have spin only where it found one. In a bond or a structure the slab's atoms are marked (s) and the layer's (l), and z is from the slab's highest atom under the layer alone. Atoms count as bonded within 1.22 times the sum of their covalent radii plus 0.1 Å, and hollows of different stacking aren't told apart. Wavenumbers are with the slab held still, so by the reduced mass the stretch of a bond to one of its atoms is too low, by up to about half where that atom is much the lighter. The layer is held still too, so the stretch of a heavy atom's bond to one of its light atoms can be several times too low. The layer's copies are spectators, and whatever the equation names is added to them. Every structure has that same count, which stay whole on the slab but are arranged anew, and its energy is taken against the layer alone, as its own search arranged it, which needn't be the lowest way. What is added can squeeze the spectators into the rest of a small cell, which can cost more than on a wide face at this coverage. Only a metal atom that is added, bare or in a complex, may bond to spectators, and not if one of its ligands is their like. Any other bond to one counts as another species, and so as another step. Whether such a layer would form, or last at a process's temperature, isn't tested here. Each reactant and product is at its lowest found, in a cell of its own with the whole layer.", "the_layer_alone_in_rev-vdW-DF2": {"copies_by_their_bonds": {"C to 1 Mo (×3); C to 2 Mo (×2); C to 3 Mo": 3}}, "search": "The learned potential PET-MAD began 18 scans and 40 guesses with the bonds half made, tried tops in 112 further arrangements of the spectators, and refined the lowest. DFT tried 3 of its lowest paths, and a lower one may exist. Moves between sites, of the spectators too, are taken to be faster than the step.", "known_errors": ["Against 15 barriers of small molecules on Ru, Rh, Ir and NiAl, derived from measurements (three are those of functionals that match molecular beams, one of them RPBE), the mean absolute error was 0.41 eV (46% of the mean size) in rev-vdW-DF2, 0.50 (55%) in r²SCAN+rVV10, 0.35 (39%) in optB88-vdW and 0.16 (18%) in RPBE. On average rev-vdW-DF2 put the 7 from the gas 0.56 eV (77%) too low, the 5 splittings on the surface 0.29 eV (31%) too low and the 3 recombinations 0.28 eV (22%) too high. In rev-vdW-DF2, 29 differences between them of over 0.2 eV (0.87 on average) were 58% off, and 86% had the right sign. So rev-vdW-DF2 missed our pass mark (0.2 eV and 25%, with differences under 50% off and 85% right in sign). RPBE met it. Trends between faces are barely tested. No measured case had a halogen, a precursor or a large ligand, or was on Mo or a silicide.", "That check is of clean faces. Among spectators only two values were checked, water's binding among O on Ru and CO's barrier to burning among O on Rh (with 0.44 of a layer, against the measured 0.5), and the mean absolute error was 0.18 eV (20% of the mean size) in rev-vdW-DF2, 0.33 (37%) in r²SCAN+rVV10, 0.18 (21%) in optB88-vdW and 0.27 (30%) in RPBE. These are too few for a pass.", "A lower arrangement may exist. A fragment that is no step's reactant has seldom had such a start.", "Of 161 random states and tops on covered faces, a search twice as long from another seed found one lower by over 0.1 eV for 29 (18%), by 1.12 eV at most, and only a higher one for 25. It found one for 1 of the 2 that had none.", "In 14 random cases with no spin in the narrower cells, VASP's r²SCAN+rVV10 gave the saddles' heights over their two ends within 0.008 eV of this program's on average (1.0% of their mean size), and 0.04 eV at worst."], "outcome": "The top is a saddle that was converged on DFT's forces, with a negative curvature along its mode. DFT relaxations from its two sides gave the structures before and after it. Those could stop at 0.05 eV/Å, so either may be a shelf and no true minimum.", "top_above_the_reactants_eV": {"covered": {"rev-vdW-DF2": 0.21, "r²SCAN+rVV10": 0.29, "optB88-vdW": 0.17, "RPBE": 0.22, "range": "0.12 eV, 54% of their mean size (0.12 eV without RPBE)"}, "clean": {"rev-vdW-DF2": 0.28, "r²SCAN+rVV10": 0.39, "optB88-vdW": 0.24, "RPBE": 0.27}}, "top_above_the_free_molecule_eV": {"covered": {"rev-vdW-DF2": -1.17, "r²SCAN+rVV10": -1.17, "optB88-vdW": -1.2, "RPBE": -0.19, "range": "1.01 eV, 108% of their mean size (0.03 eV without RPBE)", "signs": "agree"}, "clean": {"rev-vdW-DF2": -1.45, "r²SCAN+rVV10": -1.49, "optB88-vdW": -1.47, "RPBE": -0.64}}, "top_above_the_products_eV": {"covered": {"rev-vdW-DF2": 3.04, "r²SCAN+rVV10": 3.33, "optB88-vdW": 3.05, "RPBE": 2.77, "range": "0.56 eV, 18% of their mean size (0.29 eV without RPBE)"}, "clean": {"rev-vdW-DF2": 2.93, "r²SCAN+rVV10": 3.17, "optB88-vdW": 2.94, "RPBE": 2.84}}, "reaction_energy_eV": {"covered": {"rev-vdW-DF2": -2.83, "r²SCAN+rVV10": -3.04, "optB88-vdW": -2.88, "RPBE": -2.55, "range": "0.49 eV, 17% of their mean size (0.21 eV without RPBE)", "signs": "agree"}, "clean": {"rev-vdW-DF2": -2.65, "r²SCAN+rVV10": -2.78, "optB88-vdW": -2.7, "RPBE": -2.57}}, "rise_of_the_top_from_the_clean_face_eV": {"rev-vdW-DF2": 0.28, "r²SCAN+rVV10": 0.32, "optB88-vdW": 0.27, "RPBE": 0.45, "range": "0.18 eV, 55% of their mean size (0.05 eV without RPBE)", "signs": "agree"}, "rates": {"about": "By transition-state theory, at kT/h over the highest in free energy of the top and the two sides, with no tunnelling, diffusion or count of equivalent paths. Where two fragments meet, a constant is per site, and is to be multiplied by both coverages. The adsorbate's atoms vibrate harmonically on a rigid slab, with imaginary modes and those under 50 cm⁻¹ raised to that, which understates the entropy of what is loosely bound. They leave out the layer's own vibrations and the entropy of its arrangements.", "°C": [200, 300, 400], "forward": {"rev-vdW-DF2_zero_point_change_to_the_top_eV": -0.09, "rev-vdW-DF2_prefactor_over_the_top_at_300_°C_per_s": "1.2e+13", "log10_rate_constant_per_s": {"rev-vdW-DF2": [11.7, 12.0, 12.2], "r²SCAN+rVV10": [10.9, 11.3, 11.7], "optB88-vdW": [12.2, 12.4, 12.6], "RPBE": [11.6, 11.9, 12.2], "range": [1.3, 1.1, 0.9], "range_without_RPBE": [1.3, 1.1, 0.9]}}, "backward": {"rev-vdW-DF2_zero_point_change_to_the_top_eV": 0.0, "rev-vdW-DF2_prefactor_over_the_top_at_300_°C_per_s": "1.9e+13", "log10_rate_constant_per_s": {"rev-vdW-DF2": [-19.1, -13.5, -9.5], "r²SCAN+rVV10": [-22.2, -16.0, -11.6], "optB88-vdW": [-19.2, -13.5, -9.5], "RPBE": [-16.2, -11.1, -7.4], "range": [6.0, 4.9, 4.2], "range_without_RPBE": [3.1, 2.5, 2.1]}}, "from_the_gas": {"about": "Of an ideal gas that is trapped at every collision, and then either leaves or takes this step, on 15 sites a nm². It assumes a free way to where the path begins, which may be a ready hole in the layer, so the real chance may be orders of magnitude lower.", "collisions_per_site_and_s_at_10_Pa": [14000.0, 13000.0, 12000.0], "log10_chance_per_collision_if_the_way_in_is_free": {"rev-vdW-DF2": [0.0, 0.0, 0.0], "r²SCAN+rVV10": [0.0, 0.0, 0.0], "optB88-vdW": [0.0, 0.0, 0.0], "RPBE": [-1.5, -1.8, -2.0], "range": [1.5, 1.8, 2.0], "range_without_RPBE": [0.0, 0.0, 0.0]}}}, "in_rev-vdW-DF2": {"apart": {"N2H4*": "N to 1 Mo (×2)", "NH2*": "N to 2 Mo"}, "along_the_path": {"before": {"eV_against_the_top_on_the_structures_mesh": -0.2, "parting_N1–N4_Å": 1.47, "bonded": "N to 1 Mo (×2)"}, "top": {"eV_against_the_top_on_the_structures_mesh": 0.0, "parting_N1–N4_Å": 1.75, "bonded": "N to 1 Mo (×2)"}, "after": {"eV_against_the_top_on_the_structures_mesh": -2.44, "parting_N1–N4_Å": 4.05, "bonded": "N to 1 Mo; N to 2 Mo"}}, "at_the_top": {"bonds_to_the_slab_Å": {"N1–Mo(s)": [2.19], "N4–Mo(s)": [2.17]}, "own_bonds_Å": {"N1–H2": 1.03, "N1–H3": 1.03, "N1–N4": 1.75, "N4–H5": 1.03, "N4–H6": 1.03}, "bader_charge_e": -0.23, "bader_charges_e": {"N1": -0.83, "H2": 0.35, "H3": 0.36, "N4": -0.83, "H5": 0.36, "H6": 0.36}, "work_function_eV": {"the_layer_alone": 3.73, "with_it": 3.38}, "wavenumbers_cm-1": "578i 103 123 156 363 381 464 479 855 924 933 963 1422 1448 3260 3266 3377 3382", "to_the_nearest_spectators_Å": ["H2–H(l) 2.50", "H3–H(l) 2.90", "N1–H(l) 3.45"], "structure_Å": "N1 0.00 0.00 2.08; H2 -0.30 -0.75 2.71; H3 -0.19 0.90 2.53; N4 1.75 -0.06 2.08; H5 1.95 -0.95 2.55; H6 2.05 0.73 2.67; Mo(s) -0.52 0.00 -0.05; Mo(s) 2.26 -0.05 -0.03; H(l) -0.56 -3.23 2.48; H(l) -1.16 3.64 2.44; H(l) -3.44 0.22 2.14"}}, "notes": ["Some of the clean face's values are from a cell of another width."], "doubts": ["The barrier to getting through the layer from the gas has no estimate here, and may be what limits this step."], "run_times": ["a search for a fragment's layers with the learned potential PET-MAD (172 atoms): 2,164 s on 16 vCPUs (Intel Xeon).", "anneals by molecular dynamics, and relaxations with a learned potential, and not DFT (136 atoms): 90 s on one shared H100.", "relaxations with a learned potential, and not DFT (136 atoms): 2 s on one shared H100.", "rev-vdW-DF2 relaxation of a slab in our DFT code, 4 runs (136 atoms): 226 to 452 s each on 16 vCPUs (AMD EPYC).", "rev-vdW-DF2 single point on a slab in our DFT code, with a search for lower electronic states, 4 runs (136 to 142 atoms): 117 to 1,660 s each on 16 vCPUs (AMD EPYC, Intel Xeon).", "a search for a fragment's poses with the learned potential PET-MAD (106 atoms): 119 s on 16 vCPUs (AMD EPYC).", "a search for a step's saddles with the learned potential PET-MAD, 2 runs (106 to 142 atoms): 995 to 2,044 s each on 16 vCPUs (AMD EPYC, Intel Xeon).", "a search for a fragment's poses among spectators with the learned potential PET-MAD (142 atoms): 375 s on 16 vCPUs (AMD EPYC).", "rev-vdW-DF2 search for a saddle and its ends in our DFT code, with the learned potential PET-MAD choosing the steps (142 atoms): 2,146 s on 16 vCPUs (Intel Xeon).", "r²SCAN+rVV10 single point on a slab in our DFT code, with a search for lower electronic states, 2 runs (136 to 142 atoms): 256 to 258 s each on 16 vCPUs (AMD EPYC).", "optB88-vdW single point on a slab in our DFT code, with a search for lower electronic states, 2 runs (136 to 142 atoms): 105 to 295 s each on 16 vCPUs (AMD EPYC, Intel Xeon).", "RPBE single point on a slab in our DFT code, with a search for lower electronic states, 2 runs (136 to 142 atoms): 91 to 333 s each on 16 vCPUs (AMD EPYC, Intel Xeon).", "rev-vdW-DF2 force constants of an adsorbate by finite differences in our DFT code (142 atoms): 4,318 s on 16 vCPUs (Intel Xeon)."]}